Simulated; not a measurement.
{"material": "amorphous SiO₂", "defect": "interstitial Zn", "method": "These results are calculated by density functional theory, in the hybrid HSE06 unless a key names another functional. The film is modelled by 6 periodic cells, with no surface, which were chosen from 12 for a low energy, a wide gap and few dangling bonds. First the learned potential PET-MAD-S 1.6 quenched them from the melt at about 80 K/ps, with springs to keep hot anions from pairing. r²SCAN then aged each by keeping whichever of over 100 local disturbances lowered it, and r²SCAN+rVV10 relaxed it to zero stress. Plain r²SCAN then relaxed its atoms once more. Each site is a random hollow of a cell. The film only relaxes about the defect, and isn't melted or annealed with it, so an impurity that was there during growth may be bonded otherwise. The search can move the defect by a bond or more, and to another place at each charge. Our plane-wave PAW DFT code relaxed each charge at fixed volume and spin, first in r²SCAN (500 eV) from distorted starts and from the neighbouring charges' structures, and then in HSE06 (450 eV) from the best of those, at the k-point (¼, ¼, ¼), with Γ too for the band edges. Spin–orbit coupling and zero-point motion are left out. Charged cells have Kumagai and Oba's correction, and vertical levels that of Gake et al., both in our own code, with the film's dielectric constants from perturbation theory in r²SCAN, at Γ in one to three of its cells.", "known_error": "In our tests, mostly on vacancies, H and main-group guests in oxides and nitrides, a site's thermodynamic level in HSE06 moved by 0.05 eV in VASP at the same structures (root mean square), by 0.2 in a cell four times as large, and by 0.2 with 60% more starts, which moved a mean of six sites by 0.1. Most hardly moved, and a few by 1 eV or more. Those starts moved HSE06's vertical levels by 0.4 eV, and formation energies in both HSE06 and r²SCAN by 0.2, apart from two sites in Si₃N₄. Where we compared them, HSE06's gaps of such cells lay from about 1.5 eV under measured ones (SiO₂ and AlN) to about 1 over (Nb₂O₅), so whether a level near an edge is in a real film's gap isn't settled.", "check_against_measurements": "In HSE06, eleven vertical levels in amorphous oxides were 0.9 eV from measured absorption, photoemission and detrapping energies (root mean square), which misses our bar of 0.6, though an absorption also has the attraction that these leave out. The error in a change was 1.2 eV, against 2.1 for predicting none. HSE06's thermodynamic levels in two silicate glasses failed against redox potentials in melts: under 80% of pairs were in order, and changes were worse than predicting none. A melt compensates each charge and these cells don't, and the errors follow the defect's charge, by about 1 eV for each unit.", "warnings": ["Some of these results are doubtful; see the notes after them."], "definitions": "A level is the Fermi level at which two relaxed charges are equal in energy, whatever barrier lies between them. A vertical level keeps the atoms of its first charge, and has no attraction between electron and hole. Each method's edges are its own highest filled and lowest empty levels of the same cell with nothing added. They can be tail states, and they and the film's own traps can lie on the miscoordinated atoms that a fast quench leaves. U is the level at which a charge gains an electron less that at which it loses one. It is given only at sites where every carrier is on or beside the defect, and the spin on the Zn changes in both steps with no bond between anions made or broken, so its mean needn't be the difference of the mean levels. A carrier counts as spread if under about half of it lies in a sphere of 15 atoms' volume. So small a cell can't hold a shallow, hydrogen-like state. A state with no unpaired electron is spin-restricted. Each method has its own state of each charge, which is the lowest that it found, except that one with a spread carrier has to be 0.7 eV lower to count, and one with a carrier trapped elsewhere 0.5 eV. Charges that weren't tried can be lower, as the film itself can trap further carriers. A bond is any contact within 0.45 Å of the covalent radii's sum that no third atom bridges at over 80°. Formation energies have the Fermi level at the method's own valence edge, and exchange atoms with hcp Zn. They leave out what the glass itself gained, where undoing the defect shows a gain. If the Zn held all the change, its formal valence would be the charge. An atom's spin or share is that in its Voronoi cell.", "charges_tried": ["+2", "+1", "0"], "site": "4 of 6", "place_angstrom": [0.42, 3.88, 2.96], "the_host_cells_atoms_by_number_of_bonds_in_r2scan": {"O": {"2": 72}, "Si": {"4": 36}}, "structure_before_relaxing_made_from_the_r2scan_host": {"lattice_angstrom": [[11.41, 0.223, 0.147], [0.223, 12.046, -0.093], [0.147, -0.094, 12.041]], "positions_angstrom": {"O1": [6.45, 6.72, 9.76], "O2": [2.23, 5.91, 9.3], "O3": [4.02, 2.93, 5.45], "O4": [10.4, 8.56, 7.47], "O5": [5.74, 7.65, 3.22], "O6": [7.11, 5.96, 4.76], "O7": [0.32, 7.21, 5.34], "O8": [8.82, 6.35, 10.98], "O9": [1.37, 2.46, 5.57], "O10": [2.19, 7.84, 0.59], "O11": [10.82, 7.59, 9.81], "O12": [8.54, 3.82, 3.38], "O13": [9.56, 9.75, 0.67], "O14": [0.62, 6.13, 2.06], "O15": [2.11, 3.49, 10.1], "O16": [2.99, 0.72, 0.73], "O17": [9.32, 1.79, 11.4], "O18": [7.53, 3.39, 10.34], "O19": [2.1, 5.39, -0.1], "O20": [8.38, 8.29, 9.2], "O21": [4.98, 0.57, 4.84], "O22": [0.73, 9.84, 1.33], "O23": [10.17, 10.09, 9.67], "O24": [11.16, 5.97, 7.54], "O25": [3.62, 11.52, 2.97], "O26": [10.0, 3.88, 6.52], "O27": [7.49, 8.54, 4.92], "O28": [10.43, 8.42, 2.69], "O29": [8.2, 3.86, 0.78], "O30": [3.13, 5.92, 2.19], "O31": [2.86, -0.24, 10.22], "O32": [2.95, 11.1, 7.57], "O33": [11.42, 5.29, 10.76], "O34": [10.65, 7.32, 0.34], "O35": [8.27, 2.16, 5.46], "O36": [7.47, 8.48, 11.68], "O37": [3.11, 10.21, 0.08], "O38": [9.35, 5.94, 2.15], "O39": [6.85, 1.59, 12.06], "O40": [8.44, 2.44, 8.03], "O41": [0.8, 11.22, 8.96], "O42": [5.89, 10.27, 3.75], "O43": [2.76, 7.3, 4.4], "O44": [5.35, 11.64, 11.32], "O45": [9.19, 6.81, 5.99], "O46": [11.1, 11.71, 11.49], "O47": [2.26, 4.69, 4.49], "O48": [6.73, 4.58, 8.16], "O49": [2.59, 4.38, 7.09], "O50": [1.54, 11.88, 5.49], "O51": [7.61, 9.15, 2.22], "O52": [5.39, 0.44, 1.81], "O53": [3.8, 2.08, 2.99], "O54": [6.28, 2.6, 3.87], "O55": [11.81, 1.99, 10.95], "O56": [10.29, 11.2, 2.79], "O57": [11.46, 3.49, 8.66], "O58": [3.84, 10.42, 5.31], "O59": [6.74, 5.4, 2.25], "O60": [1.11, 9.35, 10.81], "O61": [11.14, 1.33, 4.03], "O62": [2.44, 7.03, 6.97], "O63": [10.72, 1.42, 1.46], "O64": [1.68, 9.3, 5.96], "O65": [4.7, 5.42, 4.09], "O66": [1.8, 1.4, 8.53], "O67": [9.22, 4.8, 8.84], "O68": [4.54, 5.96, 8.07], "O69": [8.6, 1.27, 3.06], "O70": [7.46, 11.13, 0.4], "O71": [6.77, 7.05, 7.12], "O72": [10.57, 1.37, 6.57], "Si73": [7.89, 2.45, 3.93], "Si74": [8.23, 4.77, 2.11], "Si75": [3.82, 0.72, 2.11], "Si76": [6.12, 0.23, 0.39], "Si77": [1.97, 6.35, 1.17], "Si78": [8.0, 2.65, 11.69], "Si79": [2.95, 5.78, 7.85], "Si80": [3.76, 11.54, 11.54], "Si81": [0.41, 1.15, 5.37], "Si82": [2.25, 11.88, 8.77], "Si83": [7.95, 3.77, 8.85], "Si84": [1.83, 7.72, 5.65], "Si85": [2.46, 10.69, 6.08], "Si86": [10.61, 7.2, 6.61], "Si87": [1.05, 2.46, 9.49], "Si88": [10.56, 6.99, 1.92], "Si89": [4.66, 11.19, 4.19], "Si90": [10.52, 4.55, 7.9], "Si91": [2.54, 3.59, 5.66], "Si92": [7.95, 9.63, 0.71], "Si93": [9.93, 8.66, 9.0], "Si94": [10.43, 6.55, 10.97], "Si95": [10.15, 0.79, 2.86], "Si96": [11.5, 10.68, 10.33], "Si97": [10.6, 9.87, 1.92], "Si98": [6.05, 6.09, 3.54], "Si99": [10.74, 1.23, 11.89], "Si100": [1.75, 9.32, 0.18], "Si101": [3.17, 5.84, 3.8], "Si102": [6.7, 8.92, 3.54], "Si103": [7.73, 7.46, 10.43], "Si104": [1.66, 4.98, 10.49], "Si105": [4.8, 2.09, 4.31], "Si106": [9.32, 2.41, 6.65], "Si107": [7.63, 7.13, 5.74], "Si108": [6.13, 6.09, 8.27], "Zn109": [0.42, 3.88, 2.96]}}, "gap_in_hse06_ev": 7.47, "gap_in_r2scan_ev": 6.37, "levels": [{"charges": "+2/+1", "above_valence_edge_in_hse06_ev": 3.42, "below_conduction_edge_in_hse06_ev": 4.05, "above_valence_edge_in_r2scan_ev": 2.49}, {"charges": "+1/0", "above_valence_edge_in_hse06_ev": 3.51, "below_conduction_edge_in_hse06_ev": 3.96, "above_valence_edge_in_r2scan_ev": 2.73}], "vertical_levels": [{"from_charge": "+2", "to_charge": "+1", "above_valence_edge_in_hse06_ev": 5.51, "below_conduction_edge_in_hse06_ev": 1.96}, {"from_charge": "+1", "to_charge": "+2", "above_valence_edge_in_hse06_ev": 1.14, "below_conduction_edge_in_hse06_ev": 6.33}, {"from_charge": "+1", "to_charge": "0", "above_valence_edge_in_hse06_ev": 5.5, "below_conduction_edge_in_hse06_ev": 1.97}, {"from_charge": "0", "to_charge": "+1", "above_valence_edge_in_hse06_ev": 2.29, "below_conduction_edge_in_hse06_ev": 5.18}], "u_by_charge_in_hse06_ev": {"+1": 0.09}, "states_in_hse06": [{"charge": "+2", "unpaired_electrons": 0, "lowest_of_the_charges_tried_at_fermi_levels": "below 3.42 eV", "formation_energy_in_r2scan_ev": -3.56, "correction_included_in_hse06_ev": 1.94, "bonds_of_the_added_Zn": "O at 1.95, O at 1.98, O at 2.00, O at 2.13 Å", "unpaired_electrons_tried_in_either_method": [0], "starts": {"HSE06": 1, "r²SCAN": 9}, "largest_force_ev_per_angstrom": 0.048, "relaxed_positions_of_atoms_that_moved_over_0.15_angstrom": {"O4": [10.18, 8.52, 7.47], "O20": [8.28, 8.37, 9.32], "O38": [9.41, 5.88, 2.31], "Zn109": [-2.43, 4.69, 4.92]}}, {"charge": "+1", "unpaired_electrons": 1, "carriers": "on or beside the defect", "lowest_of_the_charges_tried_at_fermi_levels": "above 3.42 eV and below 3.51 eV", "formation_energy_in_r2scan_ev": -1.07, "correction_included_in_hse06_ev": 0.55, "bonds_of_the_added_Zn": "O at 2.15, O at 2.23 Å", "atoms_with_most_spin": [{"atom": "Zn109", "spin": 0.69}], "unpaired_electrons_tried_in_either_method": [1], "starts": {"HSE06": 1, "r²SCAN": 16}, "largest_force_ev_per_angstrom": 0.043, "relaxed_positions_of_atoms_that_moved_over_0.15_angstrom": {"O4": [10.23, 8.55, 7.45], "Zn109": [-1.16, 4.53, 4.42]}}, {"charge": "0", "unpaired_electrons": 0, "carriers": "on or beside the defect", "lowest_of_the_charges_tried_at_fermi_levels": "above 3.51 eV", "formation_energy_in_r2scan_ev": 1.65, "bonds_of_the_added_Zn": "none", "unpaired_electrons_tried_in_either_method": [0, 2], "starts": {"HSE06": 1, "r²SCAN": 26}, "largest_force_ev_per_angstrom": 0.041, "relaxed_positions_of_atoms_that_moved_over_0.15_angstrom": {"Zn109": [1.11, 3.2, 1.91]}}], "notes_on_the_results": {"warnings": ["HSE06 often shares a hole between two O in silica, as at five of our six sites of Al there, where spin resonance finds it on one."]}}